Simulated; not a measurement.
{"formula": "WSb2O6", "space_group": "P-1", "property": "point defect", "of": {"defect": "interstitial W"}, "method": {"name": "HSE06 supercell at one k-point, with the atoms held where r²SCAN left them after a search in PBEsol, and corrected for its size", "program": "VASP 6.6.1, with our DFT code for the band gap and the permittivities, and pydefect 0.10.1 for the correction"}, "notes": ["Charges from +6 to +2 were calculated, in a supercell of 72 atoms whose images lie 10.0 Å apart. There, at one mean-value k-point, away from Γ, VASP relaxed eleven defect structures with PBEsol, and then, with r²SCAN, the best at each charge that the defect held. A relaxation stops, often at its first step in the second functional, once it is predicted to gain under 4 meV more in the first or 8 meV in the second, and that gain is counted. One that runs out of steps may have up to 50 meV left. The size correction (after Kumagai and Oba) uses a static permittivity of 19 to 76 by axis.", "Each charge's spin was chosen at a k-point that splits degenerate levels, and in PBEsol unless another came close there, so a higher one may be the true one. Only its likeliest places were calculated, so a lower one may have been missed. Only the nearest neighbours are listed, so longer bonds may be left out.", "In such a compound of W, HSE06's gap may be too wide as well as too narrow, and the levels' depths err with it.", "The remaining notes are on the crystal's structure and ground state.", "The gap in r²SCAN is typically 20 to 30% too narrow, by our tests."], "structure": {"cell": {"a": 7.471, "b": 7.501, "c": 10.252, "alpha": 70.81, "beta": 71.17, "gamma": 83.31}, "sites": [["W", "2i", 0.2277, 0.2714, 0.0107], ["W", "2i", 0.2681, 0.7734, -0.0002], ["Sb", "2i", 0.0683, 0.1255, 0.671], ["Sb", "2i", 0.1279, 0.5683, 0.6682], ["Sb", "2i", 0.3787, 0.9235, 0.3335], ["Sb", "2i", 0.425, 0.374, 0.3319], ["O", "2i", 0.0246, 0.7439, 0.9432], ["O", "2i", 0.0895, 0.7337, 0.1866], ["O", "2i", 0.1241, 0.8023, 0.434], ["O", "2i", 0.1942, 0.3774, 0.5635], ["O", "2i", 0.2424, 0.0895, 0.1852], ["O", "2i", 0.2504, 0.4747, 0.0599], ["O", "2i", 0.2453, 0.0253, 0.9435], ["O", "2i", 0.2659, 0.4031, 0.813], ["O", "2i", 0.3079, 0.1173, 0.4354], ["O", "2i", 0.3833, 0.69, 0.5626], ["O", "2i", 0.4011, 0.7576, 0.8147], ["O", "2i", 0.4749, 0.7541, 0.0577]], "relaxed_in": "r²SCAN", "starting_structure": "a calculated one from the Materials Cloud three-dimensional crystals database, as copied in the data set Massive Atomic Diversity"}, "values": {"host_band_gap_eV": 2.44, "stable_charges": null, "transition_levels": [{"charges": "+6/+4", "above_valence_band_eV": 1.98, "below_conduction_band_eV": 0.47}, {"charges": "+4/+3", "above_valence_band_eV": null, "below_conduction_band_eV": null}, {"charges": "+3/+2", "above_valence_band_eV": null, "below_conduction_band_eV": null}, {"charges": "+2/+1", "above_valence_band_eV": null, "below_conduction_band_eV": null}, {"charges": "+1/0", "above_valence_band_eV": null, "below_conduction_band_eV": null}]}, "ground_state": {"method": "r²SCAN", "program": "our DFT code", "energy_above_hull_meV_per_atom": 0, "magnetic_order": "none"}, "notes_on_the_results": {"notes": ["VASP then ran HSE06 on three of the defect's structures and on the perfect cell, with the atoms held. Those are the states that were stable in r²SCAN or might become so, with any other spin that lay lowest in PBEsol but that neither of the two could hold, and the hybrid hasn't tested any other charge. The valence-band top is the perfect cell's highest level, moved by r²SCAN's step from its k-point to the true top, and the gap of 2.4 eV is HSE06's by our DFT code. These values leave out spin–orbit coupling, which narrows the ground state's gap by 0.02 eV.", "As the Fermi level rises through the gap, the defect's charge seems to go from +6 to +4, then +3, then +2, then +1, then 0. (+6/+4) lies 1.98 eV above the valence-band top and 0.47 eV below the conduction-band bottom. It takes more than one electron at once, but there the charge +5 lies 0.04 eV higher, so near that a negative U isn't shown. (+4/+3) isn't settled: at a charge of +3, its electron might trap itself in so polar a crystal, and no distortion that would trap it was calculated. (+3/+2) isn't settled: at a charge of +3, its electron might trap itself in so polar a crystal, and no distortion that would trap it was calculated. (+2/+1) isn't settled: at a charge of +2, a further electron may well be held like the one before it, but this method can't show by how much. (+1/0) isn't settled: at a charge of +1, a further electron may well be held like the one before it, but this method can't show by how much. It isn't known whether the defect can turn negative.", "Counting from the valence-band top, the study from r²SCAN's energies, in the same gap, has (+6/+4) at 1.93 eV; (+4/+3) not settled; (+3/+2) not settled; (+2/+1) not settled; (+1/0) not settled. Not all of that study's levels are settled.", "At a charge of +4, it has 3 O at 1.72 to 2.10 Å, and one Sb atom has moved 1.0 Å away from it. At a charge of +6, it has 4 O at 1.80 to 1.95 Å, and one Sb atom has moved 1.2 Å away from it.", "Where W has a partly filled d or f shell, its levels are less sure, since its structures and spins come from semilocal functionals, and a hybrid too can misplace such a shell. At a charge of +6 the correction for the cell's size is 1.9 eV. It takes the charge as a point, and hasn't been tested here at so high a charge, so what rests on that state is less sure than usual. Not every starting structure settled in the search for a distortion that traps an electron at a charge of +6, so a lower state at a charge of +5 may have been missed."], "on_the_method": {"known_error": "This sort of defect wasn't checked systematically, but donors' levels deeper than 0.1 eV were 0.3 eV from measured ones on average, and anion vacancies' 0.5 eV."}}, "run_times": {"this_property": ["Our DFT code, r²SCAN single point (36 atoms, 18 k-points): 23 s on 4 vCPUs (Intel Xeon 6975P-C).", "Our DFT code, HSE06 single point (36 atoms, 18 k-points): 93 s on 32 vCPUs (AMD EPYC).", "Our DFT code, r²SCAN single point with band energies (36 atoms, 45 k-points, bands at 4 k-points): 56 s on 4 vCPUs (Intel Xeon 6975P-C).", "Our DFT code, r²SCAN DFPT Γ-point phonons, permittivity and Born charges with their ground state (36 atoms, 40 k-points, further k-points of its own for the field's response): 6.6 min on 16 vCPUs (AMD EPYC).", "Our DFT code, r²SCAN DFPT Γ-point phonons with their ground state (36 atoms, 140 k-points): 23 min on 16 vCPUs (AMD EPYC).", "pydefect, finite-size charge corrections, 21 runs: 2 to 5 s each on 4 vCPUs, summing to 58 s.", "Its runs, timed or not, include those on the perfect crystal, and the semilocal search for the defect's structures."]}}